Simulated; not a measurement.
{"formula": "C16H14O6", "space_group": "Pba2", "property": "refractive index and optical absorption", "method": {"name": "r²SCAN+rVV10 by independent particles, moved to HSE06's gap, without excitons, local fields, phonons or spin–orbit coupling", "program": "dft", "known_error": "In our tests on three crystals of molecules or rare-gas atoms the refractive index was 6 to 9% too high, partly because their relaxed cells are denser than the measured ones."}, "notes": ["Local fields, which are strong in a molecule or a molecular ion, would lower the index most along its bonds, and can halve the birefringence, though they hardly changed a carbonate's.", "The onsets rest on HSE06's gap, which is too narrow in such crystals, and leave out excitons, which lower a real edge and so take back much of that error, or reverse it. In our two tests, that gap lay 0.3 and 0.4 eV above the measured edge of absorption.", "Coordinates of k are in the reciprocal axes of the conventional cell.", "The remaining notes are on the crystal's structure and ground state.", "In a crystal of molecules, the gap in r²SCAN+rVV10 was typically 35 to 45% narrower than by G₀W₀ in our tests."], "values": {"refractive_index_at_long_wavelengths": 1.89, "electronic_permittivity": 3.58, "refractive_index_at_589_nm": 2.0, "refractive_index_at_589_nm_by_polarisation": {"along a": 2.09, "along b": 2.18, "along c": 1.71}, "birefringence_at_long_wavelengths": 0.37, "birefringence_at_589_nm": 0.467, "abbe_number": 9.1, "onset_of_direct_absorption_at_1_per_μm_eV": 3.43, "onset_above_band_gap_eV": 0.0, "onset_of_direct_absorption_at_10_per_μm_eV": 3.48, "direct_absorption_at_589_nm_per_μm": 0, "efficiency_of_an_ideal_solar_cell_0.5_μm_thick_by_direct_absorption_percent": 1.6}, "structure": {"cell": {"a": 12.258, "b": 13.88, "c": 3.723}, "sites": [["C", "4c", 0.06, 0.0039, 0], ["C", "4c", 0.0892, 0.3515, 0.1319], ["C", "4c", 0.1101, 0.0852, 0.8599], ["C", "4c", 0.1259, 0.9269, 0.114], ["C", "4c", 0.2108, 0.5131, 0.9265], ["C", "4c", 0.2229, 0.0908, 0.8218], ["C", "4c", 0.2356, 0.6769, 0.656], ["C", "4c", 0.2412, 0.9323, 0.0722], ["H", "4c", 0.0496, 0.4097, 0.2813], ["H", "4c", 0.0603, 0.2824, 0.2317], ["H", "4c", 0.06, 0.1442, 0.765], ["H", "4c", 0.0689, 0.3579, 0.8475], ["H", "4c", 0.1251, 0.7982, 0.3535], ["H", "4c", 0.1233, 0.5187, 0.8912], ["H", "4c", 0.2014, 0.2309, 0.5944], ["O", "4c", 0.0776, 0.8505, 0.2577], ["O", "4c", 0.1398, 0.6939, 0.5776], ["O", "4c", 0.2044, 0.3527, 0.1855]], "relaxed_in": "r²SCAN+rVV10", "starting_structure": "a measured one from the Crystallography Open Database"}, "ground_state": {"method": "r²SCAN+rVV10", "program": "dft", "energy_above_hull_meV_per_atom": 246, "magnetic_order": "none"}, "notes_on_the_results": {"notes": ["Every transition is moved up by 0.73 eV, which makes the least direct gap 3.43 eV, as in HSE06. That is also its band gap.", "The transition across r²SCAN+rVV10's least direct gap, at the zone-boundary point k = (0, 0, 0.5), is weak: its Kane energy 2|p|²/m is 0.98 eV, as a mean over polarisations (0.00 along a, 3.0 along b and 0.00 along c). The first transition at that point whose mean Kane energy is 1 eV or more lies 0.30 eV higher. But absorption is strong just above that gap, so the transition across the least direct gap doesn't describe the edge.", "Some polarisation reaches 1 per μm at 3.43 eV, and at 3.52 eV all of them do, a spread of 0.09 eV. By axis, it is first reached at 3.52 eV along a, 3.43 eV along b and 3.49 eV along c.", "Up to 10 eV, the mean ε₂, smoothed by 0.1 eV, has 6 peaks, of which the lowest in energy and the most prominent are 8.1 at 3.8 eV, 4.8 at 4.8 eV, 2.6 at 5.9 eV and 1.7 at 7.1 eV.", "The remaining notes are on the crystal's structure and ground state.", "Its volume ends 6% smaller than in the measured structure from which it began. The calculation leaves out thermal and zero-point expansion."]}, "run_times": {"this_property": ["HSE06 single point with band energies (72 atoms, 24 k-points, bands at 5 k-points): 1.8 min on 32 vCPUs (Intel Xeon).", "r²SCAN+rVV10 single point with independent-particle optics (72 atoms, 28 k-points, 14-point k-mesh for the optics, 276 bands, k·p interpolation between the k-points): 73 s on 16 vCPUs (Intel Xeon).", "r²SCAN+rVV10 single point with independent-particle optics (72 atoms, 28 k-points, 1 k-point for the optics, 98 empty bands): 46 s on 16 vCPUs (Intel Xeon).", "Together these used 88 vCPU-minutes."]}}